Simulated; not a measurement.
{"formula": "Ca2Mg", "space_group": "Cmcm", "property": "plasma frequency and Fermi velocity", "method": {"name": "r²SCAN", "program": "The DFT code and BoltzTraP2 26.3.1", "known_error": "In our tests on 28 metals, its plasma frequencies missed the measured ones by 13% in the median and were mostly too high, most of all in the magnets Fe and FeSn, at 1.7 and 2.6 times the measured."}, "notes": ["BoltzTraP2 interpolated the bands from 1224 irreducible k-points. The sums over the Fermi surface are at 300 K, without spin–orbit coupling. The plasma frequency is Drude's, unscreened. All electrons are taken to have one mean free path λ, which isn't calculated. Correlations that make electrons heavier are left out.", "These are the figures of the magnetic order that is given, and can change much with that order."], "caution": "The crystal's structure or ground state is in some doubt; see the notes after the results.", "structure": {"cell": {"a": 3.984, "b": 18.115, "c": 5.871}, "sites": [["Ca", "4c", 0, 0.083, 0.25], ["Ca", "4c", 0, 0.7763, 0.25], ["Mg", "4c", 0, 0.4303, 0.25]], "relaxed_in": "r²SCAN", "starting_structure": "a calculated one from the Materials Project"}, "values": {"plasma_frequency_eV": 3.78, "rms_fermi_velocity_1e5_m_per_s": 4.77, "resistivity_times_mean_free_path_1e-16_ohm_m2": 18.0, "lowest_plasma_frequency_eV": 3.66, "highest_plasma_frequency_eV": 3.85, "resistivity_times_mean_free_path_along_best_axis_1e-16_ohm_m2": 17.1, "resistivity_times_mean_free_path_along_worst_axis_1e-16_ohm_m2": 19.0}, "ground_state": {"method": "r²SCAN", "program": "dft", "energy_above_hull_meV_per_atom": 43, "magnetic_order": "ferromagnetic", "kind_of_order_is_decided_in_this_method": false}, "notes_on_the_results": {"notes": ["The plasma frequency is 3.85 eV along c, 3.83 along a and 3.66 along b, with a root mean square of 3.78.", "The resistivity times λ is 17.1 × 10⁻¹⁶ Ω m² along c, 17.9 along a and 19.0 along b, with a harmonic mean of 18.0.", "The mean plasma frequency is 2.67 eV for the majority spin and 2.67 eV for the minority spin, which add in squares. In these sums the two spins have 0.48 and 0.37 states per eV and atom, with root-mean-square velocities of 4.48 and 5.13 × 10⁵ m/s. With one relaxation time, the current's spin polarisation is 0%.", "The remaining notes are on the crystal's structure and ground state.", "Another structure of this formula, one from the Materials Project in space group I4/mmm, lies 25 meV per atom below the crystal.", "The magnetic order is undecided, since a rougher run with opposed spins, which are slight within the atomic spheres, ended near or below parallel spins and wasn't followed up. DFT often gives a metal weak moments that the real one lacks, so this one's may not be real."]}, "run_times": {"this_property": ["r²SCAN single point with band energies, 7 runs (6 atoms, 450 k-points, spin-polarised): from 12 s (bands at 320 k-points) to 59 s (bands at 1,224 k-points) on 16 vCPUs, summing to 4.0 min.", "BoltzTraP2, band interpolation and Boltzmann transport, 4 runs (6 atoms): from 8 s (13 bands, 468 irreducible k-points) to 14 s (14 bands, 1,224 irreducible k-points) on 4 vCPUs (AMD EPYC), summing to 43 s.", "Together these used 66 vCPU-minutes."]}}